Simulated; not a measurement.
{"formula": "PbCO3", "space_group": "Pnma", "property": "lattice thermal conductivity", "of": {"temperature_K": 600}, "method": {"name": "the phonons' Boltzmann equation with three-phonon, four-phonon and isotope scattering, and wave-like tunnelling between branches, on forces from r²SCAN", "program": "The DFT code, phono3py 4.13 and FourPhonon 1.3, with our own scripts for the force constants", "known_error": "In our tests near 300 K, some in PBEsol, crystals that were too anharmonic for this method or had imaginary modes came out at 0.3 to 4 times the measured value."}, "notes": ["Wavevectors q are in the reciprocal axes of the conventional cell.", "The vibrations are calculated without spin–orbit coupling, which can shift them with such heavy atoms.", "The remaining notes are on the crystal's structure and ground state.", "The gap in r²SCAN is typically 20 to 30% too narrow, by our tests.", "With spin–orbit coupling a gap in r²SCAN is usually too narrow, so it needn't be nearer the real one than the gap without."], "caution": "Some of these results are doubtful; see the notes after them.", "values": {"conductivity_W_per_m_K": null}, "structure": {"cell": {"a": 6.095, "b": 5.189, "c": 8.529}, "sites": [["Pb", "4c", 0.2459, 0.25, 0.0831], ["C", "4c", 0.0886, 0.25, 0.7397], ["O", "4c", 0.097, 0.25, 0.5887], ["O", "8d", 0.0906, 0.0351, 0.8154]], "relaxed_in": "r²SCAN", "starting_structure": "a measured one from the Crystallography Open Database"}, "ground_state": {"method": "r²SCAN", "program": "dft", "energy_above_hull_meV_per_atom": 0, "magnetic_order": "none"}, "notes_on_the_results": {"notes": ["The conductivity isn't settled, since at 600 K the calculated widths of its phonons are on average 43.8% of their frequencies, counting none as over 100%, and we trust this perturbation theory only up to 8%. Without four-phonon scattering, whose calculated rates are unsure once they are so high, the mean width would be 16.8%. The fitted force constants give no imaginary phonon.", "The solution itself came to 0.86 W/(m K), as a mean over directions. That and the figures below may be far off, and count as no values. In our tests, crystals that were too anharmonic mostly came out at 0.4 to 0.9 times their measured conductivities, but CuI at 4 times. The force constants were fitted to the forces in 70 randomly displaced supercells, with Born charges found by perturbation theory with r²SCAN.", "By direction, the solution came to 0.42 W/(m K) along a, 1.03 along b and 1.12 along c.", "The heat capacity is 2.59 MJ/(m³ K). In displacements as large as classical thermal motion's, the cubic forces are 18% of the harmonic ones. The strongest bonds set that figure, which says little of a loosely held atom. Over all the modes, most of which carry little heat, the phonons' widths are on average 43.8% of their frequencies, and would be 16.8% without four-phonon scattering. Four-phonon collisions make 47% of the scattering of those that carry the heat.", "Half of the heat is carried by phonons below 38 cm⁻¹, and nine tenths below 683, in a spectrum that reaches 1497 and whose widest gap runs from 255 to 665. Half is carried by free paths of over 1.2 nm, in modes that hold 1.3% of the heat capacity. Half is carried by phonons that are faster than 1.5 km/s, and half by those that live longer than 0.97 ps. These medians follow whichever modes still carry the heat, so more scattering can raise them. Those figures are of the mean over directions. In the worst one, half of the heat is carried by modes that hold 0.62% of the heat capacity, and the carriers' velocities have a median component that way of 1.0 km/s, and their lifetimes a median of 0.78 ps. In the best, those are 0.50%, 1.4 km/s and 1.1 ps.", "By frequency, in steps of 100 cm⁻¹ from zero, the shares of the heat are 76, 7, 1, 0, 0, 0, 9, 0 and 4%, with 3% above 900. By branch, counted from the lowest at each wavevector, the first 6 carry 28, 22, 4, 5, 2 and 1%, and the other 54 together 38%.", "These are the 8 modes with the largest shares of the heat on this mesh of 315 wavevectors, each with its number of equivalent wavevectors, its frequency, speed and lifetime, and their joint share: branch 2 at q = (1/7, 0, 0), ×2, 16 cm⁻¹, 2.0 km/s, 7.5 ps, 3.2%; branch 1 at q = (1/7, 0, 1/5), ×4, 16 cm⁻¹, 1.4 km/s, 6.3 ps, 2.5%; branch 1 at q = (1/7, 1/9, 1/5), ×8, 20 cm⁻¹, 1.5 km/s, 3.3 ps, 2.5%; branch 1 at q = (1/7, 0, 0), ×2, 12 cm⁻¹, 1.6 km/s, 8.7 ps, 2.4%; branch 2 at q = (0, 0, 1/5), ×2, 15 cm⁻¹, 1.8 km/s, 6.2 ps, 2.4%; branch 1 at q = (0, 0, 1/5), ×2, 15 cm⁻¹, 1.9 km/s, 6.1 ps, 2.4%; branch 1 at q = (0, 1/9, 0), ×2, 11 cm⁻¹, 1.6 km/s, 9.2 ps, 2.3%; branch 1 at q = (0, 1/9, 1/5), ×4, 19 cm⁻¹, 1.8 km/s, 3.8 ps, 2.3%. The modes nearest Γ also stand for the longer waves that the mesh misses, so their shares, and those of the lowest frequencies, depend on the mesh. The four-phonon rates are sampled at random, so the lifetime and share of a mode that is scattered mostly that way can be far off.", "It would be 24% higher without four-phonon scattering, the same with one isotope of each element, and the same by relaxation times, which treat every collision as resisting the flow. Tunnelling between modes gives 81% of it, or 0.69 W/(m K), which is left out of the shares of the heat above. Our own correction for the longest sound waves, which phono3py's mesh samples poorly, gives 3% of the conductivity. In grains of 100 nm, whose walls scatter every phonon, it is 0.85 W/(m K), or 99% as much. That includes 0.69 W/(m K) of tunnelling, which was calculated again with the walls' scattering added to the modes' widths. Of the heat in those grains, tunnelling aside, half is carried below 39 cm⁻¹ and nine tenths below 684, and the lowest three branches carry 52%. With tunnelling, the conductivity within such a grain is 0.41 W/(m K) along a, 1.03 along b and 1.11 along c. Tunnelling isn't calculated again for the mean values without four-phonon scattering and with one isotope of each element, but is held at 0.69 W/(m K).", "By the fitted force constants, the lowest optical mode at Γ is 27 cm⁻¹, moving the atoms mostly along b, with 87% of its kinetic energy on Pb and 13% on O; and the lowest mode of the waves that double the cell, at q = (0, 0, 1/2), is 32 cm⁻¹, moving the atoms mostly along b, with 92% of its kinetic energy on Pb. Under 40 cm⁻¹ the fit can be off by tens of cm⁻¹, and can hide a weak instability. A mode can be low because its atoms are heavy, so these shares needn't show which atom is held most loosely.", "At 600 K its phonons are strongly damped. Heat then also shifts their frequencies, which is left out, and can change the value by a third or more. The widths and the four-phonon share may be too high, and the conductivity too low, since the crystal has stiff bonds, with phonons up to 1497 cm⁻¹, and where such bonds swing, as in a molecular ion, this method can overstate four-phonon scattering.", "A separate calculation of its harmonic spectrum, by frozen waves, found no imaginary mode at its own wavevectors."]}, "run_times": {"this_property": ["Drawing of randomly displaced supercells: 2 s on 4 vCPUs (AMD EPYC).", "r²SCAN single point, 60 runs: from 9 s (100 atoms, 2 k-points) to 22 s (100 atoms, 6 k-points) on 16 vCPUs, summing to 13 min.", "r²SCAN single point, 14 runs: from 17 s to 27 s (both of those: 60 atoms, 4 k-points) on 4 vCPUs (AMD EPYC), summing to 5.0 min.", "r²SCAN DFPT permittivity and Born charges with their ground state (20 atoms, 36 k-points, further k-points of its own for the field's response): 18 s on 16 vCPUs (AMD EPYC).", "phono3py and FourPhonon, phonon Boltzmann transport with three-phonon scattering and randomly sampled four-phonon processes, after a fit of force constants to given forces (20 atoms, 315 three-phonon q-points): 4.9 min on 16 vCPUs (AMD EPYC).", "Together these used 5.2 vCPU-hours."]}}